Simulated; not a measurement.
{"formula": "Cs3ScNp2Te6", "space_group": "C2/m", "property": "effective masses", "method": {"name": "r²SCAN+rVV10 without spin–orbit coupling or phonons, as the bare bands' conductivity masses, averaged over each edge's carriers at 300 K", "program": "The DFT code and BoltzTraP2 26.3.1", "known_error": "We have no test on magnets or on f bands, whose masses depend strongly on the functional."}, "notes": ["A carrier's mass is the harmonic mean over directions.", "The distance to the next band is the least at one k-point, among the states within 0.1 eV of the edge.", "A density-of-states mass is that of one band with both spins which would hold as many carriers.", "The moments are held in their order, which a real crystal may have lost at 300 K. Another order, even of nearly the same energy, can halve or double a heavy mass.", "In reality an actinide's 5f bands are much changed by spin–orbit coupling and by correlation, which are left out, so the figures for any edge that is made of them are only a rough guide.", "Coordinates of k are in the reciprocal axes of the conventional cell.", "The remaining notes are on the crystal's structure and ground state.", "A partly filled 5f shell has several states in r²SCAN, and a calculation can end in one that is up to 0.1 eV per atom above the lowest, with another gap and another ranking of the magnetic orders.", "The ground state's moments on neptunium are the spins alone, without the orbital moments that spin–orbit coupling brings. The real moments on neptunium, and their order, may be quite different, or they may vanish.", "With moments on an open 5f shell, the gap in r²SCAN+rVV10 was typically one to two thirds of HSE06's in our tests, both without spin–orbit coupling, which may narrow them.", "With spin–orbit coupling a gap in r²SCAN+rVV10 is usually too narrow, so it needn't be nearer the real one than the gap without.", "r²SCAN+rVV10 can choose the wrong magnetic order, or give one to a crystal that really has none."], "caution": "Some of these results are doubtful; see the notes after them.", "values": {"electron_mass_mₑ": 0.5, "electron_masses_by_direction_mₑ": {"along b": 0.37, "at 6° from the normal to the bc plane": 0.5, "at 6° from c": 0.79}, "electron_density_of_states_mass_mₑ": 0.8, "effective_density_of_conduction_states_at_300_K_per_cm3": 1.8e+19, "conduction_bottom_at": "zone-boundary point k = (0, 1, 0)", "distance_to_the_next_conduction_band_of_its_spin_eV": 0.21, "distance_to_the_conduction_bottom_of_the_other_spin_eV": 0.24, "hole_mass_mₑ": 0.69, "hole_masses_by_direction_mₑ": {"at 9° from a": 0.31, "along b": 1.6, "at 9° from the normal to the ab plane": 1.9}, "hole_density_of_states_mass_mₑ": 0.54, "effective_density_of_valence_states_at_300_K_per_cm3": 9.9e+18, "valence_top_at": "Γ", "distance_to_the_next_valence_band_of_its_spin_eV": 0.1, "distance_to_the_valence_top_of_the_other_spin_eV": 0.86}, "structure": {"cell": {"a": 7.828, "b": 13.594, "c": 9.226, "beta": 106.63}, "sites": [["Cs", "2a", 0, 0, 0], ["Cs", "4g", 0, 0.327, 0], ["Sc", "2d", 0, 0.5, 0.5], ["Np", "4h", 0, 0.1656, 0.5], ["Te", "4i", 0.2477, 0, 0.6929], ["Te", "8j", 0.221, 0.3421, 0.6895]], "relaxed_in": "r²SCAN+rVV10", "starting_structure": "a calculated one from the Alexandria database"}, "ground_state": {"method": "r²SCAN+rVV10", "program": "dft", "energy_above_hull_meV_per_atom": null, "magnetic_order": "ferromagnetic", "kind_of_order_is_decided_in_this_method": false}, "notes_on_the_results": {"notes": ["Spin–orbit coupling, which is left out, takes much of r²SCAN+rVV10's gap, so the real masses may be far from these, and even several times lighter.", "The gap of these bands, 0.67 eV, is well under HSE06's, 1.30, so their edges may be other states than the real ones, or have other shapes.", "The remaining notes are on the crystal's structure and ground state.", "The magnetic order is undecided, since the states that were compared may fill their orbitals differently.", "The gap depends on the magnetic order: on the k-points of the final runs in r²SCAN+rVV10, an order with opposed spins at +2.3 meV per Np has a gap about 0.3 eV wider than the given order's.", "A run with spin–orbit coupling can settle in several states, so it was started both afresh and from the saved density of a run without the coupling. The start from the density gives the values with the coupling, since it ended 176 meV per Np atom below the fresh start, which had a gap of 0.06 eV. These starts can't rule out a still lower state. Each run that read the density was on the DFT code, and its time includes a repeat of the run that saved it."]}, "run_times": {"this_property": ["r²SCAN+rVV10 single point with band energies, 6 runs (12 atoms, 96 k-points, spin-polarised): from 11 min (bands at 38 k-points) to 17 min (bands at 259 k-points) on 16 vCPUs (Intel Xeon), summing to 82 min.", "BoltzTraP2, band interpolation and Boltzmann transport (12 atoms, 9 bands, 782 irreducible k-points): 20 s on 4 vCPUs (AMD EPYC).", "Together these used 22 vCPU-hours."]}}